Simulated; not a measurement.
{"formula": "NbCrB4", "space_group": "P6/mmm", "property": "magnetic ground state among collinear orders", "method": {"name": "r²SCAN", "program": "dft", "known_error": "On metals of V to Ni other than oxides and halides in our tests, it told rightly whether a magnet has a net moment or is an antiferromagnet in 82 of 96, made strong magnets' net moments 14% too large on average, and gave moments to 13 of 22 that have no magnetic order. Its competing phases and elements may have used one too. Put on one zero, their energies agreed within 0.13 meV per atom in nine of ten, but about one magnetic run in fifty ended in another state."}, "notes": ["The moments are spins alone, and a site's is that within a sphere whose radius is about 0.4 of its atom's shortest bond.", "Plain r²SCAN's moments in the antiferromagnetic metals that we tested were about right where the measured ones are large, but 1 to 2 μB too high where those are about 2 μB or less. Plain r²SCAN also gives moments, small or large, to many metals that have no magnetic order."], "caution": "Some of these results are doubtful; see the notes after them.", "structure": {"cell": {"a": 3.044, "c": 6.449}, "sites": [["Nb", "1a", 0, 0, 0], ["Cr", "1b", 0, 0, 0.5], ["B", "4h", "1/3", "2/3", 0.264]], "relaxed_in": "r²SCAN", "starting_structure": "a calculated one from the Open Quantum Materials Database"}, "values": {"magnetic_order": "antiferromagnetic", "kind_of_order_is_decided_in_this_method": true, "net_moment_μB_per_formula_unit": 0.0, "site_moments_μB": {"Cr": [2.39, -2.39]}, "list_of_orders": [{"order": "the ground state's order (spins opposed in none of the Cr–Cr pairs at 3.05 Å and all at 6.43 Å)", "energy_meV_per_magnetic_atom": -23}, {"order": "spins opposed in none of the Cr–Cr pairs at 3.05 Å and half at 6.43 Å", "energy_meV_per_magnetic_atom": -9.7}, {"order": "parallel spins", "energy_meV_per_magnetic_atom": 0}, {"order": "spins opposed in 1/3 of the Cr–Cr pairs at 3.05 Å and none at 6.43 Å", "energy_meV_per_magnetic_atom": 80}]}, "ground_state": {"method": "r²SCAN", "program": "dft", "energy_above_hull_meV_per_atom": 0}, "notes_on_the_results": {"notes": ["By their coarse meshes of k-points, the list's energies can be several meV off.", "Spins are parallel out to 6.09 Å, and opposed in all of the Cr–Cr pairs at 6.45 Å and in all at 7.13 Å. The spins form alternating (001) layers, 6.4 Å apart.", "This is the lowest state found from eight collinear starts. The list's distances and energies, per Cr, are from rougher runs with fewer k-points, on the structure relaxed from parallel spins. With the two compared states relaxed and with the full k-points, this state lies 27 meV per Cr below parallel spins. The list leaves out further states, from +142 up."]}}